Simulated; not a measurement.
{"formula": "V3Rh4Pt", "space_group": "Pmma", "property": "orbital make-up of the electronic states", "method": {"name": "r²SCAN, with Löwdin's projections of the states", "program": "our DFT code", "known_error": "In our tests on 61 crystals, our DFT code and VASP agreed within 0.05 eV on a centre and 1 point on a share nine times in ten, but another choice of orbitals often changes a share by 10 to 60% of itself, and typically moves a centre by 0.1 eV, or by 0.3 for an early metal's d and 0.7 for a metal's p."}, "notes": ["Our DFT code projects the states on free atoms' orbitals, made orthogonal by Löwdin's method, and our own script averages over energy, so counts and shares are approximate.", "A shell's centre is the mean energy of the middle 80% of its filled states, over all its element's atoms, and its marks are the means around their 10% and 90% points. Its count includes its share of the bonds, so a formally empty shell has one too.", "Energies are from the Fermi level, and states are counted down to −12 eV, or −17 for V 3d. A shell may have gaps between its marks, so its centre is a mean and needn't be a level. Weight in a distant band can pull a mark far out, and the centre too.", "Densities of states are of both spins, and are converged to about 5%, except beside narrow peaks and in dips. Those at the Fermi level are averaged over about 0.1 eV, so beside a steep edge they take in its tail.", "The rest of the states lies in shells that aren't named, such as most elements' outer s, or in no orbital, as between the atoms. Most metals' empty p shells aren't projected on, so their neighbours' counts and shares take in part of that weight.", "These states are calculated without spin–orbit coupling, which would split Pt 5d.", "The remaining notes are on the crystal's structure and ground state.", "r²SCAN can give a metal moments that are too large, or that the real one lacks, and can choose the wrong order."], "values": {"filled_shells": {"V 3d": {"electrons_per_atom": 3.8, "centre_eV": -2.01, "lower_mark_eV": -4.8, "upper_mark_eV": -0.4}, "Rh 4d": {"electrons_per_atom": 8.2, "centre_eV": -3.1, "lower_mark_eV": -5.3, "upper_mark_eV": -1.0}, "Pt 5d": {"electrons_per_atom": 8.8, "centre_eV": -4.29, "lower_mark_eV": -5.9, "upper_mark_eV": -1.4}}, "states_at_the_fermi_level_per_eV_per_atom": 0.6, "mean_states_per_eV_per_atom_in_ranges_from_the_fermi_level": {"−1.5 to 0 eV": 1.07, "−0.3 to 0 eV": 0.78, "0 to 0.3 eV": 0.57, "0 to 1.5 eV": 1.14}, "shares_at_the_fermi_level_percent": {"V 3d": 40, "Rh 4d": 39, "Pt 5d": 9, "the rest": 12}, "states_at_the_fermi_level_per_eV_per_atom_of_its_element": {"V 3d": 0.64, "Rh 4d": 0.47, "Pt 5d": 0.42}}, "structure": {"cell": {"a": 8.651, "b": 5.454, "c": 4.638}, "sites": [["V", "2a", 0, 0, 0], ["V", "2e", 0.25, 0, 0.3465], ["V", "2f", 0.25, 0.5, 0.3317], ["Rh", "4h", 0, 0.2453, 0.5], ["Rh", "4k", 0.25, 0.2511, 0.8439], ["Pt", "2b", 0, 0.5, 0]], "relaxed_in": "r²SCAN", "starting_structure": "a calculated one from the Alexandria database"}, "ground_state": {"method": "r²SCAN", "program": "our DFT code", "energy_above_hull_meV_per_atom": 64, "magnetic_order": "antiferromagnetic"}, "notes_on_the_results": {"notes": ["Within 1.5 eV of the Fermi level the density of states, per eV and atom and averaged over about 0.1 eV, is highest (1.54) at +1.15 eV. Within 1.5 eV of the Fermi level it is lowest (0.53) at +0.10 eV."]}, "run_times": {"this_property": ["Our DFT code, r²SCAN single point with density of states (32 atoms, 100 k-points, 800-point k-mesh for the density of states, spin-polarised): 3.7 min on 16 vCPUs (Intel Xeon)."]}}